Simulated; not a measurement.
{"formula": "Zn2In2Se5", "space_group": "R3m", "property": "electric field gradients and quadrupole couplings", "method": {"name": "r²SCAN+rVV10", "program": "dft", "known_error": "In our tests on 74 crystals, 83 quadrupole couplings of various elements lay typically 10% from the measured ones, and within 25% four times in five, though small ones can be far off."}, "notes": ["The gradients are for atoms at rest. Vzz is the tensor's principal value of largest size. A coupling is the size of eQVzz/h, for the isotope's tabulated quadrupole moment Q (Stone, IAEA, INDC(NDS)-0833, 2021). A site's number counts its element's sites in the structure's order.", "Spin–orbit coupling is left out, which can move the gradients at and beside In. In our tests it moved some heavy elements' by next to nothing, and Bi's in Bi₂Se₃ by over half."], "caution": "The crystal's structure or ground state is in some doubt; see the notes after the results.", "values": {"sites": {"Zn1": {"Vzz_1e21_V_per_m2": -3.97, "asymmetry": 0.0, "isotope": "67Zn", "quadrupole_coupling_size_MHz": 11.7, "highest_NQR_line_MHz": 3.52}, "Zn2": {"Vzz_1e21_V_per_m2": 5.19, "asymmetry": 0.0, "isotope": "67Zn", "quadrupole_coupling_size_MHz": 15.3, "highest_NQR_line_MHz": 4.59}, "In1": {"Vzz_1e21_V_per_m2": 0.043, "asymmetry": 0.0, "Vzz_axis": "along c (towards a neighbouring Se)", "isotope": "115In", "quadrupole_coupling_size_MHz": 0.81, "highest_NQR_line_MHz": 0.135}, "In2": {"Vzz_1e21_V_per_m2": 2.49, "asymmetry": 0.0, "Vzz_axis": "along c", "isotope": "115In", "quadrupole_coupling_size_MHz": 46.4, "highest_NQR_line_MHz": 7.73}, "Se1": {"Vzz_1e21_V_per_m2": -5.54, "asymmetry": 0.0}, "Se2": {"Vzz_1e21_V_per_m2": -2.42, "asymmetry": 0.0}, "Se3": {"Vzz_1e21_V_per_m2": 11.2, "asymmetry": 0.0}, "Se4": {"Vzz_1e21_V_per_m2": -10.8, "asymmetry": 0.0}, "Se5": {"Vzz_1e21_V_per_m2": 11.2, "asymmetry": 0.0}}}, "structure": {"cell": {"a": 4.03, "c": 48.187}, "sites": [["Zn", "3a", 0, 0, 0], ["Zn", "3a", 0, 0, 0.1702], ["In", "3a", 0, 0, 0.406], ["In", "3a", 0, 0, 0.5856], ["Se", "3a", 0, 0, 0.0967], ["Se", "3a", 0, 0, 0.2236], ["Se", "3a", 0, 0, 0.3519], ["Se", "3a", 0, 0, 0.4888], ["Se", "3a", 0, 0, 0.9512]], "relaxed_in": "r²SCAN+rVV10", "starting_structure": "a calculated one from the Alexandria database"}, "ground_state": {"method": "r²SCAN+rVV10", "program": "dft", "energy_above_hull_meV_per_atom": 72, "magnetic_order": "none"}, "notes_on_the_results": {"notes": ["By Löwdin's projections, In1's p orbital along the axis of Vzz holds 0.54 electrons, and the two across it 0.54 each on average; In2's p orbital along the axis of Vzz holds 0.54 electrons, and the two across it 0.53 each on average. These counts move charge from anions to cations, so they compare only between sites with like neighbours, and to about 0.03 electron. In our tests an imbalance of under 0.2 electron followed the gradient poorly.", "The remaining notes are on the crystal's structure and ground state.", "In r²SCAN+rVV10, a gap as narrow as this crystal's is often half the real one, or less."]}, "run_times": {"this_property": ["r²SCAN+rVV10 single point with electric field gradients (9 atoms, 196 k-points): 25 s on 4 vCPUs (AMD EPYC).", "r²SCAN+rVV10 single point (9 atoms, 196 k-points): 35 s on 4 vCPUs (AMD EPYC).", "Together these used 4.0 vCPU-minutes."]}}